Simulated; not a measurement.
{"formula": "Hf2ZrN4", "space_group": "Cmcm", "property": "quasiparticle band gap", "method": {"name": "G₀W₀ from HSE06, without phonons or spin–orbit coupling, but for the values that name the coupling", "program": "dft", "known_error": "In our tests on six crystals whose gaps in r²SCAN are too narrow to start from, G₀W₀ from HSE06 without spin–orbit coupling was 0.1 to 0.5 eV wider than the measured gap."}, "notes": ["For the gap with spin–orbit coupling, each band edge is moved as the coupling moves it in r²SCAN.", "The DFT code gives the quasiparticle levels, and our own scripts extrapolate them in plane waves and k-points and interpolate them onto a denser mesh of k-points.", "Coordinates of k are in the reciprocal axes of the conventional cell."], "structure": {"cell": {"a": 3.105, "b": 10.362, "c": 10.425}, "sites": [["Hf", "8f", 0, 0.3684, 0.0726], ["Zr", "4c", 0, 0.1151, 0.25], ["N", "4a", 0, 0, 0], ["N", "4c", 0, 0.4726, 0.25], ["N", "8f", 0, 0.27, 0.6205]], "relaxed_in": "r²SCAN", "starting_structure": "a calculated one from the Open Quantum Materials Database"}, "values": {"band_gap_eV": 0.9, "gap_type": "indirect", "valence_top_at": "Γ", "conduction_bottom_at": "near k = (0, 0.74, 0)", "least_direct_gap_eV": 1.16, "least_direct_gap_at": "near k = (0, 0.67, 0)", "numerical_error_eV": 0.07, "quasiparticle_weight_at_valence_top": 0.78, "quasiparticle_weight_at_conduction_bottom": 0.81, "gap_between_the_same_states_in_HSE06_eV": 0.71, "gap_between_the_same_states_with_bare_exchange_eV": 6.4, "band_gap_with_spin_orbit_eV": 0.9, "least_direct_gap_with_spin_orbit_eV": 1.16}, "ground_state": {"method": "r²SCAN", "program": "dft", "energy_above_hull_meV_per_atom": 0, "band_gap_eV": 0.25, "band_gap_with_spin_orbit_eV": 0.25, "magnetic_order": "none"}, "notes_on_the_results": {"notes": ["On 96 k-points, with the screening and the empty bands cut off at 100 eV, G₀W₀'s gap is an unconverged 0.62 eV. Extrapolating the mesh, from 48 and 96 points, changes that by +0.01 eV. Extrapolating the basis, by runs with harder PAW files and cutoffs of up to 260 eV on a coarser mesh, and by a remainder that is fitted to higher cutoffs in small cells, changes it by +0.27 eV. An edge lies between the mesh's points, where the correction is interpolated. The numerical error is about ±0.07 eV, mostly from the basis.", "Spin–orbit coupling changes r²SCAN's gap by under 0.02 eV."]}, "run_times": {"this_property": ["G₀W₀@HSE06 quasiparticle energies with their ground state, 4 runs (14 atoms): from 23 s (6 k-points, 494 bands, 105 eV screening cutoff) to 73 s (6 k-points, 1,680 bands, 260 eV screening cutoff) on 16 vCPUs (AMD EPYC), summing to 3.0 min.", "G₀W₀@HSE06 quasiparticle energies with their ground state (14 atoms, 96 k-points, 465 bands, 100 eV screening cutoff): 57 s on 60 vCPUs (Intel Xeon).", "G₀W₀@HSE06 quasiparticle energies with their ground state (14 atoms, 6 k-points, 465 bands, 100 eV screening cutoff): 36 s on 4 vCPUs (AMD EPYC).", "r²SCAN single point with band energies, 2 runs (14 atoms, 180 k-points): 16 s (bands at 25 k-points) and 19 s (bands at 3 k-points) on 4 vCPUs (AMD EPYC).", "r²SCAN+SOC single point with band energies (14 atoms, 96 k-points, with a search for the band edges over many further k-points): 19 s on 16 vCPUs (AMD EPYC).", "Together these used 1.9 vCPU-hours."]}}